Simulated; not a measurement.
{"material": "amorphous SiO₂/largely crystalline HfO₂ with an oxide layer of 75% Nb and 25% Sr", "family": "dipole layers between amorphous silica and largely crystalline hafnia", "design": {"dopant": "Sr", "codopant": "Nb", "share": 75}, "added_cations_1e14_per_cm2": {"Nb": 5.44, "Sr": 1.81}, "method": "Learned potentials made this structure. NEP89 quenched the two films, and PET-MAD relaxed them, and then, with every mass set to 25 u, melted the middle of the stack at 5000 K, held it at 3200 K for 4.5 ps, cooled it to 1400 K in 9 ps and then to 100 K, and relaxed it. r²SCAN at 500 eV (PAW, Γ point, dipole correction) then relaxed it for up to 12 steps, towards 0.12 eV/Å. Atoms tagged 0 stayed where the potentials put them, and those tagged 2 moved as one body. The undoped stacks' and crystalline oxides' values were calculated beforehand in the DFT code, with the same PAW files. A threshold shift is the vacuum step of a blank, which is the same stack with a layer of HfO₂, less this stack's.", "check_against_measurements": "This method missed its check: for six elements, differences between mean shifts were 0.32 V off, where 0.25 was allowed and predicting no change gives 0.44. That supports a large change's direction, and not its size. The other quantities are unchecked. No measured shift was compared for Nb. Measured with Sr alone, in other stacks: the most negative of five caps of unknown dose (Kirsch et al., Applied Physics Letters, 2008), whose shifts were 0.25 to 0.6 V in size (Sivasubramani et al., VLSI Symposium 2007).", "limits": "There is no silicon channel, gate metal or fixed charge, and the layer was put at the interface by hand. The potentials have no explicit long-range electrostatics. PET-MAD's energies favour large dipoles more than r²SCAN's do, so it probably exaggerates differences between layers. The slab's free faces can set its gap. The melt's height is fixed by an assumed volume for each oxide, which the added thickness mostly repeats.", "note": "This is one small glass. Its step scatters from glass to glass by 0.6 to 1.2 V, depending on the layer, so only the mean of many is a prediction. A state's shares are as the DFT code divides it among the atoms, and another division would give other shares.", "zero_of_the_shifts": "The blank only adds HfO₂ to HfO₂, which should shift nothing, yet its vacuum step lies 0.26 ± 0.05 V from that of the stack with no layer, for an unknown cause. So the zero of these shifts is unsure by about that much, and those from the blank were mostly more negative than the measured ones.", "threshold_shift_of_all_cells_V": {"mean": -0.516, "standard_error": 0.071, "cells": 128, "mean_from_the_stack_with_no_layer": -0.252}, "r2SCAN": {"vacuum_step_hafnia_less_silica_eV": 0.492, "slab_gap_eV": 3.015, "highest_filled_state_shares": {"O": 0.95, "Si": 0.0, "Hf": 0.05, "Nb": 0.0, "Sr": 0.0}, "lowest_empty_state_shares": {"O": 0.3, "Si": 0.01, "Hf": 0.02, "Nb": 0.66, "Sr": 0.0}, "threshold_shift_V": -1.46, "largest_force_left_eV_per_angstrom": 0.062, "dopants": {"Nb": {"effective_coordination_number": 4.39, "oxygen_bond_angstrom": 1.9, "share_of_its_oxygens_on_Si": 0.16, "share_of_its_oxygens_on_Hf": 0.6}, "Sr": {"effective_coordination_number": 5.52, "oxygen_bond_angstrom": 2.523, "share_of_its_oxygens_on_Si": 0.36, "share_of_its_oxygens_on_Hf": 0.45}}, "Si_O_Si_bridges": 44, "oxygens_on_one_Si": 7, "O_O_bonds": 0}, "structure_from_the_learned_potentials": {"cell_angstrom": [10.5, 10.5, 30.0], "elements": "O O O Si O O Si O O Si Si Si O O Si Si O Si O Si O Si Si Si O O Si O Si O O O Si Si O O Si O O Si O O Si O O O O O O O O O O Si O Si Si O O Si O O O O O O O O Si O O O O Hf Hf O O O O O O O O Hf Hf O O Hf O O O Hf O O O O Hf Hf O O O O Hf O Hf O O O Hf O Hf Hf O O O O O Hf Hf Hf O O O Hf Hf O O Hf O Hf O O O Hf O Hf O O O O Hf O Hf O O Nb Nb O O O Nb Sr O O O Nb O O O O O O Nb O Sr O O Nb O", "tags": "0110111100111100010000100000110111010111101111010000110011100111100010102121122122212112121111111122221112222122121112211221221112222211211222111111111111111111111111111", "positions_angstrom": [[9.99, 1.163, 5.494], [7.192, 0.731, 11.305], [3.344, 1.06, 14.243], [6.334, 0.602, 7.284], [10.392, 8.082, 9.397], [9.849, 5.136, 11.203], [9.339, 3.588, 11.129], [0.454, 9.692, 11.288], [8.33, 4.993, 7.987], [7.31, 4.896, 9.251], [0.057, 1.687, 9.34], [3.602, 7.834, 9.428], [8.332, 9.146, 10.423], [0.135, 2.911, 10.386], [10.016, 8.405, 7.875], [2.273, 7.023, 7.105], [2.165, 5.665, 6.206], [9.419, 6.116, 12.384], [5.89, 4.426, 8.571], [10.462, 2.546, 6.284], [2.137, 4.033, 8.276], [7.879, 7.685, 6.061], [4.417, 3.286, 11.64], [8.198, 4.75, 6.37], [9.816, 9.944, 7.374], [5.176, 10.099, 6.732], [4.969, 8.501, 6.954], [7.59, 0.715, 6.266], [5.804, 0.446, 12.072], [6.913, 6.039, 10.335], [8.616, 7.689, 7.499], [5.039, 1.824, 11.672], [2.388, 1.71, 13.122], [9.821, 8.661, 10.783], [2.608, 6.528, 8.63], [7.988, 3.696, 10.184], [9.007, 10.452, 6.049], [3.138, 3.167, 12.683], [3.805, 3.593, 10.154], [7.866, 0.123, 9.995], [2.464, 0.701, 11.799], [3.49, 7.952, 6.51], [6.462, 5.789, 11.903], [9.631, 7.629, 11.968], [9.193, 0.951, 9.7], [3.641, 8.342, 13.216], [8.546, 9.016, 5.298], [0.938, 2.141, 13.662], [6.987, 0.029, 8.649], [0.841, 7.789, 7.154], [8.214, 6.169, 5.527], [1.482, 3.083, 5.923], [4.092, 7.22, 10.821], [4.716, 8.142, 12.034], [6.249, 7.796, 6.216], [5.566, 3.624, 7.172], [2.559, 4.537, 9.742], [7.868, 5.667, 12.741], [1.376, 0.771, 9.424], [2.477, 4.132, 6.691], [10.492, 2.224, 7.866], [9.112, 2.948, 12.58], [5.866, 7.139, 12.558], [2.703, 9.134, 9.85], [5.428, 4.52, 12.026], [5.664, 2.043, 7.484], [4.088, 3.887, 6.544], [4.992, 8.235, 8.543], [1.81, 10.29, 10.63], [6.736, 4.058, 6.123], [1.972, 5.307, 10.932], [9.41, 3.754, 5.94], [3.493, 0.404, 22.689], [7.135, 0.447, 20.427], [2.081, 5.66, 23.174], [10.172, 5.907, 13.775], [2.213, 9.249, 21.093], [8.702, 2.162, 24.653], [8.704, 9.158, 24.654], [5.24, 0.434, 20.235], [0.966, 0.411, 22.888], [6.217, 3.912, 22.889], [0.644, 9.162, 24.7], [4.268, 8.518, 17.392], [9.997, 0.41, 24.28], [8.283, 5.892, 16.985], [10.04, 4.701, 20.403], [2.082, 9.16, 23.174], [5.268, 3.297, 19.667], [8.702, 5.662, 24.656], [0.27, 2.078, 19.256], [8.158, 4.176, 20.395], [7.551, 2.295, 21.053], [3.09, 4.295, 19.137], [6.594, 5.362, 21.107], [3.36, 5.64, 15.349], [2.638, 7.511, 20.135], [9.905, 6.232, 18.441], [8.745, 7.405, 22.696], [3.452, 9.158, 24.647], [8.745, 0.406, 22.697], [0.643, 2.162, 24.701], [8.428, 5.632, 15.066], [3.297, 1.457, 18.625], [7.632, 8.039, 16.919], [6.218, 0.413, 22.888], [3.492, 3.908, 22.69], [0.964, 3.91, 22.886], [4.745, 7.41, 24.275], [0.917, 7.135, 19.342], [7.333, 9.162, 23.181], [2.08, 2.162, 23.173], [7.266, 9.037, 21.028], [5.891, 2.161, 24.702], [7.886, 1.617, 14.633], [4.619, 6.648, 20.273], [6.16, 8.15, 18.471], [4.745, 0.41, 24.274], [9.997, 3.91, 24.28], [1.288, 3.758, 20.098], [2.947, 3.542, 16.75], [0.967, 7.41, 22.887], [6.218, 7.412, 22.89], [4.387, 4.692, 20.773], [4.745, 3.91, 24.274], [5.892, 5.66, 24.702], [2.342, 5.499, 21.072], [6.246, 0.695, 15.528], [5.167, 9.57, 11.409], [7.332, 2.162, 23.18], [3.45, 2.159, 24.644], [3.452, 5.662, 24.645], [0.645, 5.66, 24.7], [9.997, 7.41, 24.279], [8.187, 6.271, 19.563], [6.593, 7.296, 20.238], [3.494, 7.406, 22.689], [9.519, 3.891, 15.267], [8.397, 3.404, 18.513], [8.742, 3.909, 22.697], [7.332, 5.661, 23.182], [5.892, 9.163, 24.701], [3.289, 0.396, 20.394], [6.529, 4.916, 14.814], [3.457, 9.188, 19.046], [9.406, 1.901, 18.08], [5.171, 5.594, 15.876], [0.804, 6.212, 16.509], [2.653, 8.534, 16.071], [2.286, 2.177, 21.031], [4.312, 2.859, 17.998], [0.202, 8.488, 15.786], [8.402, 7.62, 15.079], [4.59, 10.033, 16.046], [5.832, 0.135, 13.624], [9.573, 2.304, 14.459], [5.617, 7.392, 16.111], [1.39, 9.802, 14.196], [9.994, 1.484, 16.309], [5.576, 2.09, 16.816], [8.283, 0.587, 18.802], [3.254, 6.769, 17.974], [2.259, 5.287, 17.248], [7.36, 9.93, 16.42], [1.978, 5.288, 13.37], [0.749, 4.51, 18.228], [9.388, 8.124, 17.789], [3.115, 9.627, 14.592], [5.245, 4.787, 17.46]]}, "structure_after_r2SCAN": {"cell_angstrom": [10.5, 10.5, 30.0], "elements": "O O O Si O O Si O O Si Si Si O O Si Si O Si O Si O Si Si Si O O Si O Si O O O Si Si O O Si O O Si O O Si O O O O O O O O O O Si O Si Si O O Si O O O O O O O O Si O O O O Hf Hf O O O O O O O O Hf Hf O O Hf O O O Hf O O O O Hf Hf O O O O Hf O Hf O O O Hf O Hf Hf O O O O O Hf Hf Hf O O O Hf Hf O O Hf O Hf O O O Hf O Hf O O O O Hf O Hf O O Nb Nb O O O Nb Sr O O O Nb O O O O O O Nb O Sr O O Nb O", "tags": "0110111100111100010000100000110111010111101111010000110011100111100010102121122122212112121111111122221112222122121112211221221112222211211222111111111111111111111111111", "positions_angstrom": [[9.99, 1.163, 5.494], [7.268, 0.6, 11.347], [3.364, 0.873, 14.313], [6.334, 0.602, 7.284], [10.416, 8.012, 9.379], [9.876, 5.089, 11.256], [9.355, 3.545, 11.128], [0.446, 9.607, 11.282], [8.33, 4.993, 7.987], [7.31, 4.896, 9.251], [0.07, 1.666, 9.336], [3.596, 7.773, 9.413], [8.369, 9.094, 10.281], [0.177, 2.926, 10.337], [10.016, 8.405, 7.875], [2.273, 7.023, 7.105], [2.165, 5.665, 6.206], [9.363, 6.078, 12.396], [5.89, 4.426, 8.571], [10.462, 2.546, 6.284], [2.137, 4.033, 8.276], [7.879, 7.685, 6.061], [4.441, 3.106, 11.614], [8.198, 4.75, 6.37], [9.816, 9.944, 7.374], [5.176, 10.099, 6.732], [4.969, 8.501, 6.954], [7.59, 0.715, 6.266], [5.85, 0.303, 12.058], [6.907, 6.028, 10.334], [8.616, 7.689, 7.499], [5.088, 1.655, 11.586], [2.455, 1.526, 13.161], [9.814, 8.588, 10.753], [2.608, 6.528, 8.63], [8.013, 3.694, 10.167], [9.007, 10.452, 6.049], [3.238, 2.955, 12.721], [3.743, 3.322, 10.143], [7.891, 0.089, 9.978], [2.498, 0.548, 11.826], [3.49, 7.952, 6.51], [6.425, 5.673, 11.878], [9.501, 7.588, 11.938], [9.193, 0.965, 9.701], [3.624, 8.304, 13.188], [8.546, 9.016, 5.298], [1.012, 2.035, 13.661], [6.987, 0.029, 8.649], [0.841, 7.789, 7.154], [8.214, 6.169, 5.527], [1.482, 3.083, 5.923], [4.085, 7.146, 10.793], [4.699, 8.028, 12.032], [6.249, 7.796, 6.216], [5.566, 3.624, 7.172], [2.482, 4.275, 9.833], [7.833, 5.525, 12.704], [1.371, 0.732, 9.458], [2.477, 4.132, 6.691], [10.492, 2.224, 7.866], [9.165, 2.795, 12.523], [5.8, 6.978, 12.582], [2.704, 9.085, 9.83], [5.45, 4.362, 11.906], [5.664, 2.043, 7.484], [4.088, 3.887, 6.544], [4.992, 8.235, 8.543], [1.812, 10.205, 10.632], [6.736, 4.058, 6.123], [2.013, 5.103, 11.033], [9.41, 3.754, 5.94], [3.289, 0.091, 22.649], [7.007, 0.139, 20.423], [1.876, 5.347, 23.134], [10.098, 5.928, 13.795], [2.025, 8.933, 21.042], [8.497, 1.849, 24.614], [8.499, 8.845, 24.615], [5.108, 0.147, 20.231], [0.761, 0.098, 22.849], [6.012, 3.599, 22.849], [0.439, 8.848, 24.661], [4.225, 8.201, 17.379], [9.793, 0.097, 24.241], [8.281, 5.562, 16.938], [9.929, 4.404, 20.37], [1.877, 8.847, 23.135], [5.138, 2.979, 19.686], [8.498, 5.349, 24.616], [0.136, 1.755, 19.261], [8.048, 3.858, 20.406], [7.394, 1.997, 21.025], [2.989, 3.983, 19.121], [6.486, 5.046, 21.06], [3.35, 5.249, 15.274], [2.562, 7.202, 20.158], [9.808, 5.9, 18.418], [8.54, 7.092, 22.657], [3.247, 8.845, 24.607], [8.541, 0.093, 22.658], [0.438, 1.848, 24.662], [8.339, 5.35, 15.025], [3.187, 1.119, 18.588], [7.591, 7.797, 16.886], [6.013, 0.1, 22.849], [3.287, 3.595, 22.651], [0.759, 3.597, 22.846], [4.54, 7.097, 24.236], [0.978, 6.73, 19.137], [7.129, 8.849, 23.142], [1.875, 1.849, 23.134], [7.103, 8.727, 21.008], [5.686, 1.848, 24.662], [7.843, 1.541, 14.664], [4.516, 6.329, 20.242], [6.134, 7.9, 18.452], [4.54, 0.097, 24.235], [9.793, 3.597, 24.24], [1.173, 3.453, 20.05], [2.87, 3.212, 16.734], [0.762, 7.097, 22.848], [6.014, 7.099, 22.851], [4.264, 4.377, 20.778], [4.54, 3.597, 24.235], [5.687, 5.347, 24.663], [2.208, 5.189, 21.038], [6.234, 0.439, 15.543], [5.24, 9.423, 11.395], [7.127, 1.849, 23.141], [3.245, 1.846, 24.605], [3.247, 5.349, 24.606], [0.44, 5.346, 24.661], [9.792, 7.097, 24.24], [8.108, 6.007, 19.532], [6.494, 6.993, 20.205], [3.289, 7.093, 22.65], [9.65, 3.74, 15.102], [8.302, 3.104, 18.504], [8.538, 3.596, 22.658], [7.128, 5.348, 23.143], [5.687, 8.85, 24.662], [3.152, 0.074, 20.368], [6.462, 4.646, 14.762], [3.43, 8.817, 19.073], [9.286, 1.595, 18.079], [5.11, 5.29, 15.877], [0.857, 5.8, 16.317], [2.593, 8.302, 16.074], [2.141, 1.862, 20.992], [4.228, 2.531, 18.005], [0.15, 8.022, 15.553], [8.236, 7.327, 15.034], [4.612, 9.73, 16.03], [5.87, 0.025, 13.608], [9.572, 2.074, 14.464], [5.601, 7.085, 16.127], [1.326, 9.673, 14.25], [9.941, 1.328, 16.28], [5.543, 1.735, 16.9], [8.165, 0.277, 18.8], [3.343, 6.4, 17.805], [2.206, 4.95, 17.247], [7.439, 9.688, 16.335], [1.636, 4.647, 13.656], [0.629, 4.178, 18.173], [9.401, 7.779, 17.665], [3.054, 9.443, 14.646], [5.212, 4.395, 17.422]]}, "run_times": ["melt and quench of 2 cells with the learned potential PET-MAD, 64 runs (169 atoms): 2,205 to 4,944 s each on 4 vCPUs (AMD EPYC, Intel Xeon).", "r²SCAN relaxation, 128 runs (169 atoms): 111 to 1,099 s each on 16 vCPUs (AMD EPYC, Intel Xeon).", "HSE06 single point, 4 runs (169 atoms): 455 to 618 s each on 16 vCPUs (AMD EPYC)."]}